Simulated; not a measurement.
{"formula": "Li2ReF6", "space_group": "P4_2/mnm", "property": "electric field gradients and quadrupole couplings", "method": {"name": "r²SCAN", "program": "dft", "known_error": "In our tests on 74 crystals, none a known magnet or with a U, 83 quadrupole couplings lay typically 10% from the measured ones, but small ones can be far off, and in four salts with nearly degenerate d orbitals Fe's Mössbauer splittings were mostly 1.6 to 3 times too large."}, "notes": ["The gradients are for atoms at rest. Vzz is the tensor's principal value of largest size. A coupling is the size of eQVzz/h, for the isotope's tabulated quadrupole moment Q (Stone, IAEA, INDC(NDS)-0833, 2021). A site's number counts its element's sites in the structure's order. The gradients are calculated with harder PAW data than usual, which can change the gradients at elements other than Re by about a tenth.", "Spin–orbit coupling is left out, which can move the gradients at and beside Re. In our tests it moved some heavy elements' by next to nothing, and Bi's in Bi₂Se₃ by over half.", "The gradients are those of the magnetic state, whose order, uneven filling of the orbitals or slight distortion can give a site a gradient or an asymmetry that the structure's symmetry forbids. Where it makes a site's atoms differ, the largest is given. An NQR line leaves out the hyperfine field of that order, which would split it.", "The remaining notes are on the crystal's structure and ground state.", "With spin–orbit coupling a gap in r²SCAN is usually too narrow, so it needn't be nearer the real one than the gap without.", "The magnetic orders were compared without spin–orbit coupling, which is strong on Re, and can change which is lowest.", "r²SCAN can choose the wrong magnetic order, or give one to a crystal that really has none."], "caution": "The crystal's structure or ground state is in some doubt; see the notes after the results.", "structure": {"cell": {"a": 4.661, "c": 9.137}, "sites": [["Li", "4e", 0, 0, 0.3376], ["Re", "2a", 0, 0, 0], ["F", "4f", 0.2979, 0.2979, 0], ["F", "8j", 0.3048, 0.3048, 0.3378]], "relaxed_in": "r²SCAN", "starting_structure": "a calculated one from the Open Quantum Materials Database"}, "values": {"sites": {"Li": {"Vzz_1e21_V_per_m2": -0.03, "asymmetry": 0.41, "isotope": "7Li", "quadrupole_coupling_size_MHz": 0.029, "highest_NQR_line_MHz": 0.015}, "Re": {"Vzz_1e21_V_per_m2": 7.88, "asymmetry": 0.8, "Vzz_axis": "at right angles to c", "isotope": "187Re", "quadrupole_coupling_size_MHz": 370, "highest_NQR_line_MHz": 101}, "F1": {"Vzz_1e21_V_per_m2": 11.2, "asymmetry": 0.21}, "F2": {"Vzz_1e21_V_per_m2": 10.8, "asymmetry": 0.32}}}, "ground_state": {"method": "r²SCAN", "program": "dft", "energy_above_hull_meV_per_atom": 0, "magnetic_order": "antiferromagnetic"}, "notes_on_the_results": {"notes": ["By Löwdin's projections, Re's d orbitals hold 4.66 electrons, and dxy + dx²−y² − (dxz + dyz)/2 − dz² is −0.06, with z along the axis of Vzz. These counts move charge from anions to cations, so they compare only between sites with like neighbours, and to about 0.03 electron. A positive imbalance makes Vzz more positive, but uneven p orbitals, which aren't counted, often outweigh it.", "The remaining notes are on the crystal's structure and ground state.", "Without a U, the gap in r²SCAN of a compound with moments on an open d shell can be several times too narrow."]}, "run_times": {"this_property": ["r²SCAN single point with electric field gradients (18 atoms, 192 k-points, spin-polarised, 800 eV cutoff): 20 s on 16 vCPUs (AMD EPYC).", "r²SCAN single point (18 atoms, 192 k-points, spin-polarised): 21 s on 16 vCPUs (Intel Xeon).", "Together these used 11 vCPU-minutes."]}}